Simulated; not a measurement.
{"formula": "Na2BiAsSe4", "space_group": "P2/m", "property": "band gap", "method": {"name": "HSE06, without phonons or spin–orbit coupling, but for the values that name the coupling", "program": "dft", "known_error": "In our tests on 56 compounds of Tl, Pb or Bi, HSE06 without spin–orbit coupling missed the measured gap by 0.5 eV on average, and was usually too wide."}, "notes": ["HSE06's band edges were sought on its k-mesh, at points where the ground state's bands lie at or near their edges, and where its own levels pointed to a narrower gap. So a place that symmetry doesn't fix is usually taken from those bands, and is only rough.", "The change that spin–orbit coupling makes to the gap is from HSE06 made self-consistent with it.", "In our tests on 16 gaps under 4 eV, HSE06 with the coupling was 0.2 eV narrower than measured on average, and it can be 1 eV narrower in an ionic crystal.", "Coordinates of k are in the reciprocal axes of the conventional cell."], "structure": {"cell": {"a": 7.026, "b": 4.039, "c": 7.328, "beta": 108.53}, "sites": [["Na", "1a", 0, 0, 0], ["Na", "1e", 0.5, 0.5, 0], ["Bi", "1f", 0, 0.5, 0.5], ["As", "1g", 0.5, 0, 0.5], ["Se", "2m", 0.2641, 0, 0.7359], ["Se", "2n", 0.2759, 0.5, 0.2753]], "relaxed_in": "r²SCAN+rVV10", "starting_structure": "a calculated one from the Alexandria database"}, "values": {"band_gap_eV": 1.24, "gap_type": "indirect", "valence_top_at": "near k = (0.48, 0.13, −0.02)", "conduction_bottom_at": "zone-boundary point k = (0, 0, 0.5)", "least_direct_gap_eV": 1.68, "least_direct_gap_at": "zone-boundary point k = (0, 0, 0.5)", "band_gap_with_spin_orbit_eV": 1.06, "least_direct_gap_with_spin_orbit_eV": 1.46}, "ground_state": {"method": "r²SCAN+rVV10", "program": "dft", "energy_above_hull_meV_per_atom": 49, "band_gap_eV": 0.96, "band_gap_with_spin_orbit_eV": 0.81, "magnetic_order": "none"}, "run_times": {"this_property": ["HSE06 single point with band energies, 2 runs (8 atoms): 5 s (16 k-points, bands at 2 k-points) and 12 s (80 k-points, bands at 7 k-points) on 16 vCPUs (AMD EPYC).", "HSE06+SOC single point with band energies (8 atoms, 16 k-points, bands at 2 k-points): 1.9 min on 16 vCPUs (Intel Xeon).", "Together these used 35 vCPU-minutes."]}}